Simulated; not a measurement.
{"formula": "Ba4GeSb", "space_group": "C2/c", "property": "magnetic ground state among collinear orders", "method": {"name": "r²SCAN", "program": "dft", "known_error": "On metals with no moment on V to Ni or in an f shell in our tests, it told rightly whether a magnet has a net moment or is an antiferromagnet in 4 of 7, gave moments to 7 of 18 that have no magnetic order, and made weak magnets' moments several times too large. Its competing phases and elements may have used any of our builds. Put on one zero, their energies agreed within 0.13 meV per atom in nine of ten, but about one magnetic run in fifty ended in another state."}, "notes": ["The moments are spins alone, and a site's is that within a sphere whose radius is about 0.4 of its atom's shortest bond.", "A label such as Ba1 counts that element's sites, in the structure's order.", "The values with spin–orbit coupling rest on a further run, with no atom moved and the spins started along c. All the others leave it out."], "caution": "Some of these results are doubtful; see the notes after them.", "values": {"magnetic_order": "ferromagnetic", "kind_of_order_is_decided_in_this_method": true, "net_moment_μB_per_formula_unit": 0.88, "magnetisation_T": 0.039, "site_moments_μB": {"Ba1": 0.04}, "spin_polarisation_at_fermi_level_percent": -34, "with_spin_orbit": {"net_spin_moment_μB_per_formula_unit": 0.88}, "without_it_on_the_same_k_points": {"net_spin_moment_μB_per_formula_unit": 0.88}, "list_of_orders": [{"order": "parallel spins", "energy_meV_per_magnetic_atom": 0}, {"order": "no moments", "energy_meV_per_magnetic_atom": 11.0}]}, "structure": {"cell": {"a": 10.724, "b": 15.068, "c": 7.97, "beta": 123.88}, "sites": [["Ba", "8f", 0.1151, 0.1725, 0.0844], ["Ba", "8f", 0.2087, 0.4412, 0.2784], ["Ge", "4e", 0, 0.9993, 0.25], ["Sb", "4e", 0, 0.6355, 0.25]], "relaxed_in": "r²SCAN", "starting_structure": "a calculated one from the Alexandria database"}, "ground_state": {"method": "r²SCAN", "program": "dft", "energy_above_hull_meV_per_atom": 71}, "notes_on_the_results": {"notes": ["By their coarse meshes of k-points, the list's energies can be several meV off.", "The polarisation is averaged over about 0.1 eV, and is negative since it favours the minority spin.", "DFT often gives a metal weak moments that the real one lacks, so this one's may not be real.", "This is the lowest state found from eight collinear starts. The list's distances and energies, per Ba or Ge or Sb atom, are from rougher runs with fewer k-points, on the structure relaxed from parallel spins. With the two compared states relaxed and with the full k-points, the best other state lies 10.1 meV per Ba or Ge or Sb atom higher. Most of the moment lies outside the spheres of the atoms that count as magnetic, so these energies aren't couplings between those atoms' spins."]}}